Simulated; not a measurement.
{"formula": "KAu(SO4)2", "space_group": "C2/c", "property": "surface energy and band edges", "of": {"face": "(1 0 0)", "termination": "O, with S at 1.40 Å, O at 1.66 Å and O at 1.90 Å beneath it as cut"}, "method": {"name": "r²SCAN on a slab, with HSE06 for the band edges that are marked so", "program": "dft", "known_error": "In our tests on ten faces, ionisation energies were on average 0.4 eV off in HSE06 and 0.8 in r²SCAN, and up to 1.1 and 1.7 too low (MgO), and seven faces' affinities 0.3 and 0.4 eV off on average, and up to 0.9 and 1.2; the surface energy is untested."}, "notes": ["The band edges are the crystal's own, and leave out the face's states in the gap.", "The cut isn't flat, but goes round some atoms.", "The cut breaks 17.5 K–O (2.80 to 3.29 Å) bonds per nm², for the two new faces together.", "The slab is bare and stoichiometric. A learned potential (PET-OMat) chose its cut and starting positions, from which r²SCAN relaxed it, with its middle held. A reconstruction may have been missed.", "The values leave out spin–orbit coupling.", "The remaining notes are on the crystal's structure and ground state.", "In our tests on compounds of Rh, Ir, Pd, Pt or Au with oxygen or a halogen, the gap in r²SCAN was typically 30 to 50% narrower than HSE06's, which may itself be too wide."], "structure": {"cell": {"a": 11.157, "b": 7.267, "c": 9.462, "beta": 118.41}, "sites": [["K", "4e", 0, 0.4759, 0.25], ["Au", "4a", 0, 0, 0], ["S", "8f", 0.199, 0.0174, 0.861], ["O", "8f", 0.1142, 0.112, 0.2171], ["O", "8f", 0.1479, 0.2017, 0.8207], ["O", "8f", 0.1581, 0.4881, 0.5844], ["O", "8f", 0.1731, 0.064, 0.495]], "relaxed_in": "r²SCAN", "starting_structure": "a measured one from the Crystallography Open Database", "slab": {"atoms": 120, "thickness_A": 24.5, "surface_cell": {"a": 7.27, "b": 9.46, "gamma": 90.0}}}, "values": {"surface_energy_J_per_m2": 0.25, "ionisation_energy_eV": 9.12, "electron_affinity_eV": 7.2, "ionisation_energy_hse06_eV": 10.21, "electron_affinity_hse06_eV": 7.06, "gap_at_face_eV": 1.52, "filled_surface_states_above_valence_top_eV": 0.4, "tensile_surface_stress_averaged_over_directions_N_per_m": 0.3, "outer_atoms_move_out_from_slab_middle_A": {"O": -0.13}}, "ground_state": {"method": "r²SCAN", "program": "dft", "energy_above_hull_meV_per_atom": 0, "magnetic_order": "none"}, "run_times": {"this_property": ["The learned potential PET-OMat, first guess at the structure, which DFT may not use (24 atoms): 13 s on 4 vCPUs (Intel Xeon).", "The learned potential PET-OMat, screening and relaxations of candidate slabs, 3 runs (at most 128 atoms): from 1.9 min (1 face) to 13 min (15 faces) on 16 vCPUs (AMD EPYC), summing to 19 min.", "r²SCAN relaxation in a fixed cell, 8 runs (cell with vacuum): from 31 s (72 atoms, 6 k-points, 7 steps) to 1.9 min (120 atoms, 6 k-points, 5 steps) on 16 vCPUs, summing to 8.8 min.", "r²SCAN single point, 12 runs (cell with vacuum): from 14 s (48 atoms, 4 k-points) to 86 s (120 atoms, 9 k-points) on 16 vCPUs, summing to 7.5 min.", "r²SCAN single point, 3 runs (24 atoms): from 27 s (42 k-points) to 34 s (60 k-points) on 4 vCPUs (Intel Xeon), summing to 88 s.", "r²SCAN single point with band energies, 4 runs (cell with vacuum): from 83 s (72 atoms, 12 k-points, bands at 17 k-points) to 3.5 min (120 atoms, 9 k-points, bands at 14 k-points) on 16 vCPUs (Intel Xeon), summing to 8.3 min.", "r²SCAN single point with band energies, 2 runs (24 atoms, bands at 1 k-point): 17 s (36 k-points) and 29 s (30 k-points) on 4 vCPUs (Intel Xeon).", "HSE06 single point with band energies (24 atoms, 36 k-points, bands at 3 k-points): 39 s on 16 vCPUs (Intel Xeon).", "HSE06 single point, 4 runs (4 k-points, cell with vacuum): from 1.7 min (48 atoms) to 3.1 min (72 atoms) on 16 vCPUs (Intel Xeon), summing to 8.9 min.", "Together these used 14 vCPU-hours.", "These runs were for 4 cuts of its faces together."]}}